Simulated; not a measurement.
{"formula": "TlPd3O4", "space_group": "Fm-3m", "property": "large polarons", "method": {"name": "r²SCAN, by Fröhlich's model and Feynman's solution of it, from the band masses, the Born charges and the vibrations at Γ", "program": "dft", "known_error": "In our tests on six simple semiconductors and halides, the electrons' coupling lay within 20% of the value that follows from measurements in five (listed by Devreese, arXiv:cond-mat/0004497) and was half of it in CuCl (whose measured phonon we took from memory), and holes, edges of d or f bands and compounds of Pb, Bi or Po weren't tested."}, "notes": ["Spin–orbit coupling is left out. Where an edge is made of the levels of Tl, other than s levels, it can change that carrier's mass severalfold, and the other values change with the mass.", "Masses are in electron masses, at the polar phonons' energy from each band edge, and α is the Fröhlich coupling. The model leaves out short-range forces, which can trap a carrier whatever its α.", "The remaining notes are on the crystal's structure and ground state.", "In our tests on compounds of Rh, Ir, Pd, Pt or Au with oxygen or a halogen, the gap in r²SCAN was typically 30 to 50% narrower than HSE06's, which may itself be too wide.", "With spin–orbit coupling a gap in r²SCAN is usually too narrow, so it needn't be nearer the real one than the gap without."], "caution": "Some of these results are doubtful; see the notes after them.", "values": {"electron_frohlich_coupling": null, "electron_polaron_binding_meV": null, "electron_polaron_mass_m_e": null, "hole_frohlich_coupling": null, "hole_polaron_binding_meV": null, "hole_polaron_mass_m_e": null, "mean_longitudinal_polar_phonon_meV": null}, "structure": {"cell": {"a": 9.621}, "sites": [["Tl", "4a", 0, 0, 0], ["Tl", "4b", 0.5, 0.5, 0.5], ["Pd", "24d", 0, 0.25, 0.25], ["O", "32f", 0.1418, 0.1418, 0.1418]], "relaxed_in": "r²SCAN", "starting_structure": "a calculated one from the Materials Project"}, "ground_state": {"method": "r²SCAN", "program": "dft", "energy_above_hull_meV_per_atom": 0, "magnetic_order": "none"}, "notes_on_the_results": {"notes": ["A polar vibration is so soft that the coupling depends on small errors in the forces. The lowest polar one lies at 23 cm⁻¹, and its kinetic energy is 86% Tl and 11% Pd. Adding (2.5 meV)² to the square of each vibration's energy changes the coupling by more than our limit of 8%.", "ε∞ is 10.69 and ε₀ is 28.4, and 1/ε∞ − 1/ε₀, as a mean over directions, is 0.0583. The longitudinal polar modes that screen most lie between 4 and 64 meV. One mean stands for them only roughly. Of all this, only ε∞ counts as a value.", "Electrons, at L: the conductivity mass is 3.2, and α uses ⟨√m⟩² = 3.3. Summed over the polar modes, α is 4.60, and with a mean phonon of 9 meV the length √(ħ/2mω) is 11.3 Å. The polaron is bound by 44.7 meV, and its mass is 11. None of these numbers for the electrons counts as a value, since they rest on that soft vibration.", "Holes, at Γ: the conductivity mass is 1.2, and α uses ⟨√m⟩² = 1.2, over 2 bands. Summed over the polar modes, α is 2.84, and with a mean phonon of 9 meV the length √(ħ/2mω) is 18.4 Å. The polaron is bound by 26.8 meV, and its mass is 2.3. The bands' mixing, which is left out, would make the polaron heavier. By direction and band, the masses run from about 0.69 to 2.6 or more, so one mass stands for them only roughly. None of these numbers for the holes counts as a value, since they rest on that soft vibration.", "With so narrow a calculated gap, ε∞ and a light band's mass can be far off, and the polarons' values with them."]}, "run_times": {"this_property": ["r²SCAN DFPT Γ-point phonons, permittivity and Born charges with their ground state (16 atoms, 4×4×4 k-mesh, further k-points of its own for the field's response): 31 s on 16 vCPUs (AMD EPYC).", "r²SCAN DFPT Γ-point phonons with their ground state (16 atoms, 7×7×7 k-mesh): 81 s on 16 vCPUs (AMD EPYC).", "r²SCAN single point with band energies, 2 runs (16 atoms, 4×4×4 k-mesh): 9 s (bands at 35 k-points) and 11 s (bands at 49 k-points) on 4 vCPUs (AMD EPYC).", "Together these used 31 vCPU-minutes."]}}